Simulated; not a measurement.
{"step": "CH3C(CH3)NCCH3* → CH3C(CH3)N* + CH3C*", "face": "NiAl(100)", "about": "Part of a network of reactions for the thermal atomic layer deposition of NiAl on itself. The slab was cut from the crystal at rev-vdW-DF2's lattice (a = 2.881 Å), and is 8.6 Å thick, with its lowest 57% of atoms held and Al outermost. In rev-vdW-DF2 its surface energy is 26% above that of the lowest face that was tried, (110), at chemical potentials midway between those of the film's equilibria with its two neighbouring solids. In rev-vdW-DF2's tests of this slab with Cl, CO and an adatom, a finer k-mesh than the energies' moved an energy of adsorption by up to 0.02 eV (1.4%), a wider cell (where the site was the same) by 0.007 eV (0.4%), and more held layers by 0.03 eV (1.9%), where the percentages are of those energies' mean size.", "method": "Plane-wave PAW DFT in our DFT code. rev-vdW-DF2 made the structures and vibrations, from starts that learned potentials proposed, and r²SCAN+rVV10, optB88-vdW and RPBE are single points on those structures. optB88-vdW is close kin to rev-vdW-DF2, so their agreement shows little, and RPBE has no dispersion, so it binds large fragments too weakly. A star marks what is adsorbed. Each fragment is alone in its cell on a clean face, where a film that grows is crowded and rough. Energies are electronic, with no zero-point energy unless they say so. The slab is Al48Ni36, with its lowest 48 atoms held, in a cell of 1.00 nm² by 25 Å, with a dipole correction. Its k-mesh is 2×2 shifted for structures and 3×3 shifted for energies, which are extrapolated from a Gaussian smearing of 0.2 eV. Each energy had a search for lower electronic states. rev-vdW-DF2's also tested for a magnet, and the other methods have spin only where it found one. Wavenumbers are with the slab held still, so by the reduced mass the stretch of a bond to one of its atoms is too low, by up to about half where that atom is much the lighter. Reactants and products are each at their lowest found, and apart, from runs that aren't among those timed here. Atoms count as bonded within 1.22 times the sum of their covalent radii plus 0.1 Å, and hollows of different stacking aren't told apart.", "search": "The learned potential PET-MAD began 18 scans and 40 guesses with the bonds half made, and refined the lowest, which it also tried at 24 other places. Another learned potential climbed from 32 copies of the lowest tops. DFT tried 2 of the lowest paths, and a lower one may exist. Moves between sites and conformers are taken to be faster than the step. One calculator jumped between all these structures, which is the likely cause of any warning on its trajectory's energy.", "known_errors": ["Against 15 barriers of small molecules on Ru, Rh, Ir and NiAl, derived from measurements (three are those of functionals that match molecular beams, one of them RPBE), the mean absolute error was 0.41 eV (46% of the mean size) in rev-vdW-DF2, 0.50 (55%) in r²SCAN+rVV10, 0.35 (39%) in optB88-vdW and 0.16 (18%) in RPBE. On average rev-vdW-DF2 put the 7 from the gas 0.56 eV (77%) too low, the 5 splittings on the surface 0.29 eV (31%) too low and the 3 recombinations 0.28 eV (22%) too high. In rev-vdW-DF2, 29 differences between them of over 0.2 eV (0.87 on average) were 58% off, and 86% had the right sign. So rev-vdW-DF2 missed our pass mark (0.2 eV and 25%, with differences under 50% off and 85% right in sign). RPBE met it. Trends between faces are barely tested. No measured case had a halogen, a precursor or a large ligand, or was on Mo or a silicide.", "A random 162 steps were searched again on PET-MAD alone, about three times as hard and from another seed. In rev-vdW-DF2 its top was over 0.1 eV lower (about 14% of a typical barrier) in 24, and that much higher in 11. Only 10 of the lower ones were converged saddles that lead to the products, and those were at most 0.5 eV lower.", "As a test of the program alone, VASP made r²SCAN+rVV10 single points on the same structures for 1099 steps of smaller fragments without spin. Its barriers differed from our DFT code's by a mean 0.004 eV (0.6% of their mean size), and by at most 0.03."], "outcome": "The top is a saddle that was converged on DFT's forces, with a negative curvature along its mode. DFT relaxations from its two sides gave the structures before and after it. Those could stop at 0.05 eV/Å, so either may be a shelf and no true minimum.", "top_above_the_reactants_eV": {"rev-vdW-DF2": 0.77, "r²SCAN+rVV10": 0.55, "optB88-vdW": 0.72, "RPBE": 0.62, "range": "0.22 eV, 33% of their mean size (0.22 eV without RPBE)"}, "reaction_energy_eV": {"rev-vdW-DF2": -0.93, "r²SCAN+rVV10": -1.08, "optB88-vdW": -0.99, "RPBE": -1.37, "range": "0.44 eV, 40% of their mean size (0.15 eV without RPBE)", "signs": "agree"}, "rates": {"about": "By transition-state theory, at kT/h over the highest in free energy of the top and the two sides, with no tunnelling, diffusion or count of equivalent paths. Where two fragments meet, a constant is per site, and is to be multiplied by both coverages. The adsorbate's atoms vibrate harmonically on a rigid slab, with imaginary modes and those under 50 cm⁻¹ raised to that, which understates the entropy of what is loosely bound.", "°C": [200, 300, 400], "forward": {"rev-vdW-DF2_zero_point_change_to_the_top_eV": -0.08, "rev-vdW-DF2_prefactor_over_the_top_at_300_°C_per_s": "1.2e+14", "log10_rate_constant_per_s": {"rev-vdW-DF2": [6.6, 8.0, 9.0], "r²SCAN+rVV10": [9.0, 10.0, 10.7], "optB88-vdW": [7.1, 8.4, 9.4], "RPBE": [8.2, 9.3, 10.1], "range": [2.4, 2.0, 1.7], "range_without_RPBE": [2.4, 2.0, 1.7]}}, "backward": {"rev-vdW-DF2_zero_point_change_to_the_top_eV": -0.03, "rev-vdW-DF2_prefactor_over_the_top_at_300_°C_per_s": "2.9e+11", "log10_rate_constant_per_s": {"rev-vdW-DF2": [-6.3, -3.2, -1.0], "r²SCAN+rVV10": [-5.6, -2.6, -0.5], "optB88-vdW": [-6.5, -3.4, -1.2], "RPBE": [-9.5, -5.8, -3.3], "range": [3.9, 3.2, 2.8], "range_without_RPBE": [0.9, 0.8, 0.7]}}}, "in_rev-vdW-DF2": {"apart": {"CH3C(CH3)NCCH3*": "C to 2 Al; N to 2 Al; C to 1 Al", "CH3C(CH3)N*": "N to 2 Al", "CH3C*": "C to 4 Al"}, "along_the_path": {"before": {"eV_against_the_top_on_the_structures_mesh": -0.77, "parting_C5–N6_Å": 1.45, "bonded": "C to 2 Al; N to 2 Al; C to 1 Al"}, "top": {"eV_against_the_top_on_the_structures_mesh": 0.0, "parting_C5–N6_Å": 1.84, "bonded": "C to 2 Al; N to 2 Al"}, "after": {"eV_against_the_top_on_the_structures_mesh": -1.64, "parting_C5–N6_Å": 4.31, "bonded": "C to 4 Al; N to 2 Al"}}, "at_the_top": {"bonds_to_the_slab_Å": {"C5–Al(s)": [2.03, 2.04], "N6–Al(s)": [1.97, 2.0]}, "own_bonds_Å": {"C1–C5": 1.51, "C5–N6": 1.84, "N6–C7": 1.36, "C7–C8": 1.5, "C7–C12": 1.49}, "bader_charge_e": -2.19, "bader_charges_e": {"C1": 0.03, "C5": -1.13, "N6": -1.55, "C7": 0.43, "C8": 0.01, "C12": 0.01}, "work_function_eV": {"clean": 4.22, "with_it": 3.63}, "moment_of_the_cell_μB": 0.62, "largest_move_of_a_slab_atom_Å": 0.27, "wavenumbers_cm-1": "353i 53 84 89 135 137 149 191 229 247 275 284 355 400 431 521 578 810 902 918 931 1003 1015 1019 1080 1222 1301 1332 1341 1354 1387 1403 1407 1414 1437 1445 2857 2879 2893 2931 2939 2948 2959 2985 2991", "structure_Å": "C1 0.00 0.00 2.87; H2 0.71 0.61 3.45; H3 -0.16 -0.95 3.41; H4 -0.96 0.54 2.89; C5 0.39 -0.19 1.43; N6 1.90 -1.25 1.38; C7 2.49 -1.50 2.58; C8 3.23 -0.43 3.32; H9 2.74 -0.20 4.28; H10 3.30 0.50 2.73; H11 4.26 -0.75 3.57; C12 2.24 -2.77 3.32; H13 1.72 -3.52 2.70; H14 3.17 -3.22 3.70; H15 1.61 -2.57 4.22; Al(s) 0.64 1.27 0.05; Al(s) -0.86 -1.01 0.03; Al(s) 2.98 -0.33 -0.03; Al(s) 1.50 -2.58 -0.01"}}, "notes": ["The top's structure and vibrations were found without spin. Its single point has spin, which lowers it by 0.03 eV in rev-vdW-DF2."], "doubts": ["Some of these results are doubtful; see the notes after them."], "notes_on_the_results": {"doubts": ["The top has a force of 0.41 eV/Å in the run that gave its energy."]}, "run_times": ["a search for a fragment's poses with the learned potential PET-MAD (99 atoms): 556 s on 16 vCPUs (AMD EPYC).", "a search for a step's saddles with the learned potential PET-MAD (99 atoms): 1,486 s on 16 vCPUs (Intel Xeon).", "rev-vdW-DF2 search for a saddle and its ends in our DFT code, with the learned potential PET-MAD choosing the steps, 2 runs (99 atoms): 676 to 897 s each on 16 vCPUs (AMD EPYC, Intel Xeon).", "rev-vdW-DF2 relaxation of a slab in our DFT code (84 atoms): 53 s on 16 vCPUs (Intel Xeon).", "rev-vdW-DF2 single point on a slab in our DFT code, with a search for lower electronic states, 3 runs (84 to 99 atoms): 25 to 516 s each on 16 vCPUs (AMD EPYC, Intel Xeon).", "r²SCAN+rVV10 single point on a slab in our DFT code, with a search for lower electronic states, 2 runs (84 to 99 atoms): 214 to 1,356 s each on 16 vCPUs (Intel Xeon).", "optB88-vdW single point on a slab in our DFT code, with a search for lower electronic states, 2 runs (84 to 99 atoms): 37 to 380 s each on 16 vCPUs (AMD EPYC, Intel Xeon).", "RPBE single point on a slab in our DFT code, with a search for lower electronic states, 2 runs (84 to 99 atoms): 58 to 516 s each on 16 vCPUs (Intel Xeon).", "searches for saddles and their ends with a learned potential, and not DFT (99 atoms): 23 s on one shared H100.", "rev-vdW-DF2 force constants of an adsorbate by finite differences in our DFT code, 3 runs (99 atoms): 440 to 866 s each on 16 vCPUs (Intel Xeon)."]}